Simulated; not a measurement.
{"formula": "Sc2O2(SeO3)", "space_group": "P2_1/c", "property": "Seebeck coefficient against doping and temperature", "of": {"carriers": "holes"}, "method": {"name": "Boltzmann equation at a constant relaxation time, on r²SCAN's bands with spin–orbit coupling", "program": "The DFT code and BoltzTraP2 26.3.1", "known_error": "In our only tests with gaps over 1 eV in r²SCAN, on three oxides and TiCoSb, whose gaps reach 2.2 eV, it fell short of all 14 measured coefficients, typically by a third. Our checks add no k-points between the lines that a note describes, so a value can occasionally be off by several times what they show, above all where many bands cross near an edge, as in a supercell."}, "notes": ["Each mass is that of one parabolic band with as many holes and the same conductivity or Seebeck coefficient.", "The values without an axis are for grains of all orientations side by side. In so low a symmetry the axes are the conductivity's principal ones, which are found anew at each doping and temperature.", "While one sign of carrier conducts, the coefficient depends on how the relaxation time changes with energy, and not on its length. The second set of values has scattering in proportion to the density of states, which in doped crystals missed measurements by more, nearly always falling short, and sometimes had the wrong sign.", "Doping only moves the Fermi level in the static crystal's bands, which is crude at 10²¹ per cm³. Phonon drag and polarons are left out, and whether the crystal can be so doped or so heated isn't calculated.", "The remaining notes are on the crystal's structure and ground state.", "The gap in r²SCAN is typically 20 to 30% too narrow, by our tests."], "caution": "Some of these results are doubtful; see the notes after them.", "structure": {"cell": {"a": 7.9, "b": 5.277, "c": 11.22, "beta": 113.14}, "sites": [["Sc", "4e", 0.0191, 0.0453, 0.1503], ["Sc", "4e", 0.1984, 0.0199, 0.4989], ["Se", "4e", 0.4047, 0.109, 0.8346], ["O", "4e", 0.0365, 0.7498, 0.5323], ["O", "4e", 0.1118, 0.6386, 0.8209], ["O", "4e", 0.2584, 0.1394, 0.9145], ["O", "4e", 0.2672, 0.2341, 0.6867], ["O", "4e", 0.4531, 0.6473, 0.1008]], "relaxed_in": "r²SCAN", "starting_structure": "a calculated one from the Materials Cloud three-dimensional crystals database, as copied in the data set Massive Atomic Diversity"}, "values": {"net_doping_per_cm3": [1e+18, 1e+19, 1e+20, 1e+21], "seebeck_coefficient_microvolt_per_K": {"300 K": [692, 494, 299, 128], "600 K": [789, 590, 393, 204], "900 K": [838, 640, 442, 247]}, "seebeck_coefficient_with_scattering_by_density_of_states_microvolt_per_K": {"300 K": [627, 429, 234, 66], "600 K": [727, 528, 331, 145], "900 K": [785, 586, 389, 197]}, "seebeck_coefficient_by_axis_microvolt_per_K": {"best conducting": {"300 K": [713, 515, 320, 144], "600 K": [793, 594, 396, 202], "900 K": [829, 631, 433, 235]}, "second": {"300 K": [669, 471, 275, 102], "600 K": [783, 584, 388, 205], "900 K": [850, 651, 454, 262]}, "third": {"300 K": [668, 470, 274, 104], "600 K": [785, 587, 390, 209], "900 K": [851, 653, 455, 264]}}, "conductivity_over_relaxation_time_1e18_per_ohm_m_s": {"300 K": [0.0044, 0.044, 0.43, 3.4], "600 K": [0.0029, 0.029, 0.28, 2.5], "900 K": [0.0021, 0.021, 0.21, 2.0]}, "conductivity_over_relaxation_time_by_axis_1e18_per_ohm_m_s": {"best conducting": {"300 K": [0.0069, 0.069, 0.68, 6.2], "600 K": [0.005, 0.05, 0.5, 4.6], "900 K": [0.0037, 0.037, 0.37, 3.5]}, "second": {"300 K": [0.0037, 0.037, 0.36, 2.5], "600 K": [0.0021, 0.021, 0.21, 1.8], "900 K": [0.0016, 0.016, 0.16, 1.5]}, "third": {"300 K": [0.0025, 0.025, 0.24, 1.6], "600 K": [0.0014, 0.014, 0.14, 1.2], "900 K": [0.0011, 0.011, 0.11, 1.0]}}, "fermi_level_below_the_valence_band_top_eV": {"300 K": [-0.15, -0.09, -0.03, 0.05], "600 K": [-0.36, -0.24, -0.12, 0.01], "900 K": [-0.6, -0.42, -0.24, -0.05]}, "conductivity_mass_in_electron_masses": {"300 K": [6.4, 6.4, 6.6, 8.3], "600 K": [9.8, 9.9, 10, 11], "900 K": [13, 13, 13, 14]}, "seebeck_mass_in_electron_masses": {"300 K": [4.7, 4.7, 4.7, 4.9], "600 K": [4.9, 4.9, 4.9, 5.0], "900 K": [4.8, 4.8, 4.8, 4.8]}, "highest_power_factor_over_relaxation_time_1e10_W_per_m_K2_s": {"300 K": 5.8, "600 K": 11, "900 K": 12}, "doping_at_that_power_factor_per_cm3": {"300 K": 6e+20, "600 K": 1e+21, "900 K": 1e+21}, "seebeck_coefficient_at_that_power_factor_microvolt_per_K": {"300 K": 160, "600 K": 204, "900 K": 247}, "gap_of_these_bands_eV": 4.68}, "ground_state": {"method": "r²SCAN", "program": "dft", "energy_above_hull_meV_per_atom": 0, "magnetic_order": "none"}, "notes_on_the_results": {"notes": ["The holes are so heavy that they may hop rather than move in bands, which the calculation assumes.", "The bands have a gap of 4.68 eV, against a gap of 4.69 eV without spin–orbit coupling.", "Within 0.3 eV of their top, the valence bands have maxima at the zone-boundary point k = (0.5, 0, 0) (one valley), at the zone-boundary point k = (0, 0.5, 0) (one valley, 0.12 eV lower), at the zone-boundary point k = (0.5, 0, 0) (one valley, shared by 2 bands, 0.17 eV lower) and at the zone-boundary point k = (0.5, 0, 0) (one valley, 0.27 eV lower). Here k is in the reciprocal axes of the conventional cell. Valleys with a barrier of under 15 meV between them count as one. Where two bands cross, the interpolation can make the crossing look like a valley.", "The sums count the calculated bands' states within 1.2 eV of the band edges, with BoltzTraP2's limit on the Fermi function's argument (fd._FD_XMAX) set to 60. For the second set, our script finds the mean squared velocity at each energy in bins of 0.005 meV, on up to eight randomly shifted k-meshes.", "BoltzTraP2 interpolated the bands from 277 k-points that symmetry leaves distinct, and misses further points near the edges by about 1 meV. The crystal's lattice planes lie up to 10.3 Å apart, so each k-point near a band edge was put on a line of 12 across the zone, at right angles to those planes. As a check, the sums were repeated with lines of half as many, and with a Fourier series that is smoother from one line to the next, each time with other random shifts. That changes the given tables of Seebeck coefficients and conductivities by 3% or less, with a coefficient's size taken as at least 86 μV/K and at most 500.", "The highest power factor is sought among the dopings of 10¹⁷ to 10²¹ per cm³ that give the coefficient the carriers' own sign, and leave the Fermi level within 0.5 eV of the gap. At 600 and 900 K it is still rising at one of those limits."]}, "run_times": {"this_property": ["r²SCAN+SOC single point with band energies, 2 runs (32 atoms, 24 k-points): 45 s (bands at 33 k-points) and 2.2 min (bands at 100 k-points) on 16 vCPUs (AMD EPYC).", "r²SCAN+SOC single point with band energies, 2 runs (32 atoms, 24 k-points, bands at 95 k-points): 2.4 to 4.0 min each on 16 vCPUs (Intel Xeon).", "BoltzTraP2, band interpolation and Boltzmann transport, 3 runs (32 atoms, 34 bands): from 29 s (142 irreducible k-points) to 33 s (277 irreducible k-points) on 4 vCPUs (AMD EPYC), summing to 93 s.", "BoltzTraP2, band interpolation and search for valleys (32 atoms, 34 bands, 93 irreducible k-points): 2 s on 4 vCPUs (AMD EPYC).", "Together these used 2.6 vCPU-hours."]}}